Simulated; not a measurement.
{"material": "amorphous Ge₃₇S₅₀Se₁₃", "family": "selector and phase-change alloys", "design": {"base": "S", "second": "Ge", "second_percent": 37, "third": "Se", "third_percent": 13, "fourth": null, "fourth_percent": 0}, "nominal_atomic_percent": {"Ge": 37.0, "S": 50.0, "Se": 13.0}, "method": "One cell of this glass, which learned potentials quenched from the melt and DFT then relaxed. One cell's values scatter about the glass's. The melts were cooled under a load, which was chosen to bring six trial glasses near their measured densities. So fast a quench leaves more disorder than a real glass has, and the composition may really crystallise or unmix. VASP then calculated the cells in r²SCAN+rVV10 at one k-point, without spin. A cell counts as relaxed if no force is over 0.15 eV/Å. A learned potential proposes how the ions follow a strain or a field, and directions in which it slides are pinned. That can leave one cell's modulus a fifth too high. The moduli are Voigt's averages, an upper bound. Neighbours are counted within 0.4 Å of the sum of their covalent radii but not across four-membered rings, and their means are over the atoms. The mean bond length averages each kind of bond's median. The formation energy is from the elements' crystals and molecules, whose runs had their own cutoff and k-meshes, with no correction. The electrons' responses are plain r²SCAN's. The spectrum is of independent electrons on a finer mesh, with the empty bands raised by HSE06's shift. Tauc's line is fitted where α is 100,000 to 400,000 per cm. The index is at 1550 nm, from that spectrum alone. The index leaves out the defects' absorption, below the Tauc gap or under 0.25 eV in r²SCAN. A nearly gapless cell's index can be a fifth from the others'.", "check_against_measurements": {"summary": "Against measurements on chalcogenide films and glasses, this method's mean error, and its root-mean-square error in a change, were: density 3% low and 4% (32 cases, and 1 with no value); Young's modulus 14% low and 20% (32 cases); index 7% high and 11% (18 cases); dielectric constant κ 4% high and 24% (8 cases, and 2 with no value); Tauc gap 22% low and 29% (27 cases). Over amorphous materials of all sorts, they were 1% high and 2% for 50 bond lengths, and 1% high and 13% for 53 coordination numbers. Between like materials the Tauc gap did no better than predicting no change. There were too few cases to judge dielectric constant κ. No formation energy or thermal conductivity was compared.", "properties": {"density": {"bar": "met", "least_change_taken_as_resolved": "10%"}, "Young's modulus": {"bar": "missed, with an error in a change of 20%, against a bar of 13% and 44% for predicting no change", "least_change_taken_as_resolved": "22%"}, "refractive index": {"bar": "missed, with an error in a change of 11%, against a bar of 3.5% and 22% for predicting no change", "least_change_taken_as_resolved": "13%"}, "mean bond length": {"bar": "missed, with an error in a change of 2.7% among films, against a bar of 2% and 22% for predicting no change", "least_change_taken_as_resolved": "4%"}, "mean coordination number": {"bar": "missed, with an error in a change of 13% (15% among films), against a bar of 10% and 69% for predicting no change", "least_change_taken_as_resolved": "17%"}}, "failed": {"Tauc gap, between like materials": "an error in a change of 29%, against a bar of 9% and 24% for predicting no change"}}, "atoms_in_the_cell": {"Ge": 37, "S": 50, "Se": 13}, "density_g_per_cm3": 3.184, "youngs_modulus_gpa": 24.238, "mean_coordination": 2.72, "mean_bond_length_angstrom": 2.281, "formation_energy_ev_per_atom": -0.255, "static_dielectric_constant": 8.664, "refractive_index": 2.309, "tauc_gap_ev": 2.146, "bulk_modulus_gpa": 15.23, "shear_modulus_gpa": 9.815, "electronic_dielectric_constant": 5.341, "hse06_gap_between_levels_at_gamma_ev": 1.609, "failures": [], "structure_from_the_learned_potential": {"cubic_cell_side_angstrom": 13.958, "positions_angstrom": {"Ge": [[5.09, 5.807, 13.564], [3.524, 6.878, 6.083], [3.328, 1.985, 9.059], [8.915, 11.32, 10.809], [10.413, 7.589, 11.388], [7.589, 13.894, 9.022], [8.145, 1.365, 5.977], [4.814, 10.486, 8.282], [7.392, 3.063, 0.51], [0.662, 1.344, 3.972], [11.368, 5.047, 10.435], [13.239, 12.069, 9.728], [10.933, 8.731, 0.405], [3.715, 6.797, 2.612], [0.302, 3.585, 9.501], [10.799, 12.165, 2.747], [3.151, 4.107, 11.42], [11.823, 5.655, 1.935], [13.655, 8.381, 4.958], [9.922, 7.97, 3.63], [6.91, 12.202, 5.206], [7.09, 13.924, 13.088], [4.303, 7.993, 10.639], [10.63, 12.616, 7.785], [8.402, 9.401, 6.385], [13.85, 11.844, 3.644], [5.534, 3.622, 6.694], [5.436, 11.16, 11.607], [0.738, 0.872, 11.867], [3.205, 3.829, 4.165], [11.111, 2.866, 13.532], [2.225, 8.233, 7.739], [7.333, 0.316, 2.618], [0.559, 6.315, 3.931], [0.657, 0.595, 7.53], [13.412, 0.284, 0.989], [10.926, 9.922, 11.073]], "S": [[6.826, 2.124, 12.556], [5.291, 5.843, 6.957], [0.06, 8.177, 7.179], [7.553, 3.508, 5.753], [5.875, 12.726, 3.319], [8.407, 13.448, 0.868], [9.041, 0.749, 4.029], [9.72, 6.021, 2.529], [7.961, 7.963, 4.587], [5.694, 6.487, 11.501], [5.138, 12.235, 9.628], [11.961, 11.99, 4.725], [4.082, 2.375, 5.538], [2.197, 3.784, 8.337], [9.369, 7.521, 13.368], [7.105, 5.238, 0.416], [3.741, 9.758, 11.886], [5.681, 8.578, 8.966], [8.421, 11.66, 8.63], [12.69, 7.637, 1.298], [2.652, 10.43, 7.83], [10.54, 3.159, 11.391], [13.588, 1.453, 9.296], [12.553, 4.685, 8.577], [6.428, 13.945, 6.561], [3.177, 1.604, 11.227], [1.922, 5.283, 5.511], [13.066, 11.988, 1.506], [9.909, 9.741, 2.152], [2.828, 0.2, 7.845], [3.84, 8.205, 4.33], [1.623, 6.327, 1.995], [11.358, 13.226, 9.948], [6.144, 2.11, 2.131], [11.903, 0.725, 13.354], [12.635, 4.25, 0.378], [8.943, 11.414, 5.119], [0.86, 9.859, 3.763], [12.478, 9.949, 9.514], [0.047, 2.096, 5.965], [11.408, 8.294, 5.296], [12.389, 6.575, 11.657], [1.921, 2.778, 2.753], [7.36, 10.112, 11.898], [12.703, 1.294, 2.842], [3.561, 4.267, 13.753], [11.78, 10.366, 13.102], [9.536, 6.229, 9.864], [4.833, 4.963, 3.223], [9.533, 2.92, 1.176]], "Se": [[13.78, 12.369, 7.379], [2.196, 7.201, 9.878], [12.748, 4.809, 3.966], [9.672, 1.132, 7.771], [5.615, 2.669, 8.856], [0.647, 4.105, 11.733], [4.994, 12.85, 13.19], [1.756, 13.214, 4.109], [1.634, 0.439, 0.327], [4.717, 7.841, 0.801], [8.863, 13.59, 11.544], [5.842, 10.27, 6.099], [0.874, 12.311, 11.366]]}}, "structure_relaxed_by_dft": {"cubic_cell_side_angstrom": 14.049, "positions_angstrom": {"Ge": [[5.13, 5.78, 13.513], [4.088, 7.262, 5.85], [3.3, 1.869, 9.162], [8.952, 11.28, 10.883], [10.582, 7.631, 11.525], [7.599, 13.818, 9.09], [8.192, 1.28, 6.074], [4.768, 10.52, 8.278], [7.456, 3.066, 0.453], [0.72, 1.483, 4.068], [11.547, 5.094, 10.554], [13.315, 12.142, 9.788], [11.045, 8.831, 0.457], [3.671, 6.959, 2.478], [0.343, 3.557, 9.604], [10.865, 12.339, 2.703], [3.167, 4.024, 11.505], [11.987, 5.771, 2.009], [13.77, 8.493, 4.952], [10.01, 8.049, 3.65], [6.878, 12.253, 5.243], [7.135, 13.91, 13.189], [4.237, 7.944, 10.531], [10.706, 12.596, 7.848], [8.27, 9.401, 6.363], [13.843, 12.045, 3.724], [5.605, 3.561, 6.989], [5.477, 11.128, 11.581], [0.687, 0.843, 11.96], [3.31, 4.02, 4.357], [11.212, 2.949, 13.673], [2.321, 8.336, 7.52], [7.334, 0.385, 2.666], [0.729, 6.431, 3.991], [0.605, 0.614, 7.583], [13.505, 0.433, 1.06], [11.022, 9.986, 11.193]], "S": [[6.898, 2.022, 12.628], [5.245, 5.581, 7.512], [0.052, 8.455, 7.156], [7.641, 3.414, 6.023], [5.817, 12.975, 3.424], [8.389, 13.502, 0.941], [9.057, 0.692, 4.085], [9.855, 6.096, 2.541], [7.997, 7.99, 4.513], [5.622, 6.396, 11.392], [5.262, 12.269, 9.616], [11.921, 12.22, 4.75], [4.18, 2.447, 5.625], [2.24, 3.728, 8.439], [9.515, 7.58, 13.503], [7.195, 5.238, 0.21], [3.751, 9.764, 11.791], [5.66, 8.588, 8.901], [8.507, 11.574, 8.7], [12.832, 7.752, 1.315], [2.612, 10.584, 7.991], [10.772, 3.167, 11.482], [13.655, 1.429, 9.394], [12.706, 4.722, 8.681], [6.464, 13.942, 6.698], [3.097, 1.478, 11.342], [2.138, 5.578, 5.6], [13.126, 12.224, 1.555], [9.981, 9.837, 2.174], [2.761, 0.138, 7.887], [3.484, 8.608, 3.845], [1.62, 6.189, 1.971], [11.401, 13.254, 10.031], [6.211, 2.218, 2.14], [11.934, 0.785, 13.558], [12.745, 4.31, 0.458], [8.902, 11.459, 5.164], [0.725, 10.052, 3.697], [12.562, 10.002, 9.606], [0.024, 2.169, 6.06], [11.502, 8.39, 5.283], [12.559, 6.615, 11.807], [2.054, 2.877, 2.919], [7.386, 10.031, 11.898], [12.852, 1.472, 2.909], [3.659, 4.186, 13.814], [11.858, 10.484, 13.223], [9.695, 6.268, 10.011], [4.874, 5.209, 3.318], [9.586, 2.966, 1.179]], "Se": [[13.774, 12.477, 7.414], [2.131, 7.276, 9.748], [12.921, 4.976, 4.05], [9.752, 0.99, 7.818], [5.634, 2.29, 9.036], [0.663, 4.105, 11.843], [5.044, 12.813, 13.187], [1.688, 13.373, 4.213], [1.622, 0.558, 0.328], [4.697, 7.816, 0.565], [8.934, 13.523, 11.687], [5.727, 10.303, 6.033], [0.858, 12.379, 11.429]]}}, "run_times": ["melt and quench on a learned NEP in LAMMPS, and an anneal on PET-MAD-S 1.6, 6 runs (100 atoms): 1,363 to 1,532 s each on 4 vCPUs (AMD EPYC).", "r²SCAN+rVV10 relaxation in VASP, 6 runs (100 atoms): 453 to 2,071 s each on 16 vCPUs (AMD EPYC).", "r²SCAN response to a field in VASP, 4 runs (100 atoms): 1,258 to 2,310 s each on 16 vCPUs (AMD EPYC, Intel Xeon).", "r²SCAN+rVV10 force constants in VASP, 4 runs (100 atoms): 515 to 964 s each on 16 vCPUs (AMD EPYC).", "r²SCAN+rVV10 elastic constants in VASP, 6 runs (100 atoms): 658 to 1,101 s each on 16 vCPUs (AMD EPYC, Intel Xeon).", "HSE06 levels in VASP, 4 runs (100 atoms): 191 to 275 s each on 16 vCPUs (AMD EPYC).", "r²SCAN optical spectrum in VASP, 4 runs (100 atoms): 461 to 947 s each on 16 vCPUs (AMD EPYC)."]}